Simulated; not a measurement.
{"formula": "Sc5ZrAl3", "space_group": "P6_3/mcm", "property": "electric field gradients and quadrupole couplings", "method": {"name": "r²SCAN", "program": "dft", "known_error": "In our tests on 74 crystals, none a known magnet or with a U, 83 quadrupole couplings lay typically 10% from the measured ones, but small ones can be far off, and in four salts with nearly degenerate d orbitals Fe's Mössbauer splittings were mostly 1.6 to 3 times too large."}, "notes": ["The gradients are for atoms at rest. Vzz is the tensor's principal value of largest size. A coupling is the size of eQVzz/h, for the isotope's tabulated quadrupole moment Q (Stone, IAEA, INDC(NDS)-0833, 2021). A site's number counts its element's sites in the structure's order.", "The remaining notes are on the crystal's structure and ground state.", "r²SCAN can give a metal moments that are too large, or that the real one lacks, and can choose the wrong order."], "caution": "Some of these results are doubtful; see the notes after them.", "values": {"sites": {"Sc1": {"Vzz_1e21_V_per_m2": -1.59, "asymmetry": 0.03, "isotope": "45Sc", "quadrupole_coupling_size_MHz": 8.47, "highest_NQR_line_MHz": 1.82}, "Sc2": {"Vzz_1e21_V_per_m2": -1.49, "asymmetry": 0.4, "isotope": "45Sc", "quadrupole_coupling_size_MHz": 7.94, "highest_NQR_line_MHz": 1.67}, "Zr": {"Vzz_1e21_V_per_m2": -3.15, "asymmetry": 0.08, "isotope": "91Zr", "quadrupole_coupling_size_MHz": 13.4, "highest_NQR_line_MHz": 4.02}, "Al": {"Vzz_1e21_V_per_m2": 0.83, "asymmetry": 0.12, "Vzz_axis": "along c (towards a neighbouring Sc)", "isotope": "27Al", "quadrupole_coupling_size_MHz": 2.95, "highest_NQR_line_MHz": 0.883}}}, "structure": {"cell": {"a": 8.466, "c": 6.135}, "sites": [["Sc", "4d", "1/3", "2/3", 0], ["Sc", "6g", 0.3312, 0, 0.25], ["Zr", "2b", 0, 0, 0], ["Al", "6g", 0.6658, 0, 0.25]], "relaxed_in": "r²SCAN", "starting_structure": "a calculated one from the Alexandria database"}, "ground_state": {"method": "r²SCAN", "program": "dft", "energy_above_hull_meV_per_atom": 9, "magnetic_order": "ferrimagnetic"}, "notes_on_the_results": {"notes": ["Among the atoms of Al, Vzz lies along 6 different directions.", "By Löwdin's projections, Al's p orbital along the axis of Vzz holds 0.92 electrons, and the two across it 0.97 each on average. These counts move charge from anions to cations, so they compare only between sites with like neighbours, and to about 0.03 electron. In our tests an imbalance of under 0.2 electron followed the gradient poorly.", "At Sc1, Sc2 and Zr, a coarser mesh of k-points may change the gradient by up to a quarter, or by 0.04 × 10²¹ V/m² where it is small.", "The gradients are those of the magnetic state, whose order, uneven filling of the orbitals or slight distortion can give a site a gradient or an asymmetry that the structure's symmetry forbids. Where it makes a site's atoms differ, the largest is given. Vzz runs from −1.49 to −1.39 at Sc2 and from −3.15 to −3.01 at Zr. An NQR line leaves out the hyperfine field of that order, which would split it.", "The remaining notes are on the crystal's structure and ground state.", "In its magnetic order, a distortion shifts atoms by up to 0.02 Å, which is averaged out in the structure that is given."]}, "run_times": {"this_property": ["r²SCAN single point with electric field gradients, 2 runs (36 atoms, spin-polarised): 2.0 min (105 k-points) and 2.1 min (140 k-points) on 16 vCPUs (AMD EPYC).", "r²SCAN single point (36 atoms, 144 k-points, spin-polarised): 3.9 min on 16 vCPUs (AMD EPYC).", "Together these used 2.1 vCPU-hours."]}}